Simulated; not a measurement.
{"formula": "Mn2VO4", "space_group": "Cm", "property": "magnetic ground state among collinear orders", "method": {"name": "r²SCAN+U (U = 1.7 eV on Mn and 1 eV on V)", "program": "dft", "known_error": "On oxides and halides with a U in our tests, it told rightly whether a magnet has a net moment or is an antiferromagnet in 158 of 184, missed measured ordered moments by 0.3 μB on average, and gave an order to 10 of 11 that really have none. Its competing phases and elements may have used any of our builds. Put on one zero, their energies agreed within 0.13 meV per atom in nine of ten, but about one magnetic run in fifty ended in another state."}, "notes": ["The moments are spins alone, and a site's is that within a sphere whose radius is about 0.4 of its atom's shortest bond.", "A label such as Mn1 counts that element's sites, in the structure's order.", "In our tests on oxides, the gap in r²SCAN with a U missed measured ones by 0.5 eV on average, and was about as often too wide as too narrow.", "With a U, an order of the d orbitals can distort a crystal far more than it really does."], "caution": "Some of these results are doubtful; see the notes after them.", "structure": {"cell": {"a": 10.444, "b": 6.059, "c": 6.101, "beta": 125.53}, "sites": [["Mn", "2a", 0, 0, 0], ["Mn", "2a", 0.3761, 0, 0.6069], ["Mn", "4b", 0.1284, 0.246, 0.6162], ["V", "2a", 0.3771, 0, 0.1038], ["V", "2a", 0.7552, 0, 0.2241], ["O", "2a", 0.1297, 0, 0.4086], ["O", "2a", 0.1411, 0, 0.8786], ["O", "2a", 0.6267, 0, 0.3413], ["O", "2a", 0.6322, 0, 0.8341], ["O", "4b", 0.3616, 0.2263, 0.8649], ["O", "4b", 0.3897, 0.2383, 0.3535]], "relaxed_in": "r²SCAN+U (U = 1.7 eV on Mn and 1 eV on V)", "starting_structure": "a calculated one from the Materials Project"}, "values": {"magnetic_order": "ferrimagnetic", "kind_of_order_is_decided_in_this_method": true, "net_moment_μB_per_formula_unit": 6.0, "magnetisation_T": 0.89, "site_moments_μB": {"Mn1": 3.95, "Mn3": 3.6, "Mn2": -4.15, "V1": 1.42, "V2": 1.41, "O1": -0.06, "O4": -0.07, "O6": -0.05, "O3": 0.05, "O5": -0.06, "O2": 0.17}, "list_of_orders": [{"order": "parallel spins", "energy_meV_per_magnetic_atom": 0}, {"order": "spins opposed in none of the Mn–V pairs at 3.00 Å, none of the Mn–Mn pairs at 3.05 Å and all at 3.50 Å", "energy_meV_per_magnetic_atom": 2.1}, {"order": "the ground state's order (spins opposed in 1/3 of the Mn–V pairs at 3.00 Å, 2/3 of the Mn–Mn pairs at 3.05 Å and 1/3 at 3.50 Å)", "energy_meV_per_magnetic_atom": 7.8}, {"order": "spins opposed in all of the Mn–V pairs at 3.00 Å, none of the Mn–Mn pairs at 3.05 Å and all at 3.50 Å (0.8 to 1.4 μB on V)", "energy_meV_per_magnetic_atom": 30}]}, "ground_state": {"method": "r²SCAN+U", "program": "dft", "energy_above_hull_meV_per_atom": 75}, "notes_on_the_results": {"notes": ["By their coarse meshes of k-points, the list's energies can be several meV off.", "The crystal's relaxation began in space group R3m with 14 atoms in the primitive cell, and didn't keep that symmetry.", "Another structure of this formula, one built by analogy in space group C2/c, lies 66 meV per atom below the crystal.", "Spins are parallel out to 2.98 Å, and opposed in all of the Mn2–Mn3 pairs at 3.02 Å and in all of the Mn2–V1 pairs at 3.03 Å.", "This is the lowest state found from 27 collinear starts. The list's distances and energies, per Mn or V atom, are from rougher runs with fewer k-points, on the structure to which parallel spins first relaxed. With the two compared states relaxed and with the full k-points, this state lies 16.9 meV per Mn or V atom below parallel spins. The list leaves out further states, from +15.0 up.", "This order ends lower than in the list, after a relaxation that strains the crystal by up to 1.1% and shifts atoms by up to 0.15 Å.", "Parallel spins gain 6.3 meV per Mn or V atom by a distortion that changes the crystal's symmetry, to which an opposed order led, and the comparison allows for that.", "The electrons with a U may settle in several states, and this is the lowest that a search found in this cell. The orbitals with a U have less symmetry than the starting structure, and the atoms were free to follow."]}}